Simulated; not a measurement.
{"material": "Mo₀.₅W₀.₅Te₂ on WS₂", "family": "stacked monolayers of transition-metal dichalcogenides", "design": {"first": "WS2", "second": "Mo0.5W0.5Te2"}, "what": "The band offsets of one monolayer on another. The barrier for an electron is the second sheet's conduction edge less the first's, and for a hole the first's valence edge less the second's. Where a sheet's two faces are of different elements, the one named last faces the other sheet. A polar sheet's free structure may be given either way up. No sheet's stability was tested. Structures are Cartesian, in Å.", "method": "Each free sheet is relaxed in r²SCAN+rVV10 within its structure type, after a rough relaxation in PBEsol. Its band edges against the vacuum are HSE06's, with r²SCAN's shift by spin–orbit coupling. A slightly strained common cell, relaxed in r²SCAN+rVV10, adds the dipole that joining makes. It stands for a twisted or incommensurate stack, on which the spacing and binding depend. The sheets' mixing of states and screening of each other are left out, as are excitons, and an alloy is one ordered cell. All is in VASP, without spin polarisation.", "check_against_measurements": {"summary": "Five measured barriers for electrons, all between dichalcogenides of Mo, W or Pt, were missed by 0.07 eV on average, and the difference between two that share a sheet by 0.13 eV, against 0.29 for predicting no change. Three are differences of excitons' energies that neglect their binding, so are probably too small (Baranowski 2017, Catanzaro 2023, Zhao 2024), one is converted from a valence offset (Li 2021, with Goryca 2019's gaps), and the only one from tunnelling spectra was missed by 0.26 eV (Zhang 2025). No polar sheet, no sheet of Zr, Hf or Pd, and no gap or binding energy was checked.", "properties": {"barrier for electrons": {"bar": "missed, with only five measured junctions and four independent changes, where it asks for six of each (their error in a change was 0.13 eV, against 0.29 for predicting none)", "least_change_taken_as_resolved": "0.3 eV"}}, "failed": {"barrier for holes": "an error in a change of 1.12 eV, against a bar of 0.35 and 1.07 for predicting no change, mostly through three doubtful measurements among nine"}}, "warnings": ["The telluride alloy is in its prismatic form. Grown crystals with over about 8% of W are distorted semimetals instead (Rhodes et al., arXiv:1610.02480)."], "caution": "Some of these results are doubtful; see the notes after them.", "first": {"name": "WS2", "formula": "WS2", "structure_type": "trigonal prisms, like MoS₂", "edges_against_the_facing_vacuum_eV": {"r2SCAN": {"valence": -5.894, "conduction": -3.929}, "HSE06": {"valence": -6.093, "conduction": -3.777}, "HSE06_with_spin_orbit_shift": {"valence": -5.878, "conduction": -3.834}}, "edges_in_this_cell's_zone": ["K", "K"], "gap_eV": 2.044, "least_direct_gap_eV": 2.044, "vacuum_rise_from_far_to_facing_side_eV": -0.0, "before_relaxing": {"symbols": ["S", "W", "S"], "cell": [[3.1702, 0.0, 0.0], [-1.5851, 2.745474, 0.0], [0.0, 0.0, 17.166287]], "positions": [[0.0, 1.830316, 7.0], [0.0, 0.0, 8.583144], [0.0, 1.830316, 10.166287]]}, "relaxed": {"symbols": ["S", "W", "S"], "cell": [[3.173337, 0.0, 0.0], [-1.586668, 2.74819, 0.0], [0.0, 0.0, 17.126216]], "positions": [[-0.0, 1.832127, 7.0], [-0.0, 0.0, 8.563108], [-0.0, 1.832127, 10.126216]]}}, "second": {"name": "Mo0.5W0.5Te2", "formula": "MoWTe4", "structure_type": "trigonal prisms, with the metals ordered in a 2×2 cell", "edges_against_the_facing_vacuum_eV": {"r2SCAN": {"valence": -4.936, "conduction": -3.776}, "HSE06": {"valence": -5.115, "conduction": -3.632}, "HSE06_with_spin_orbit_shift": {"valence": -4.917, "conduction": -3.631}}, "edges_in_this_cell's_zone": ["K", "K"], "gap_eV": 1.286, "least_direct_gap_eV": 1.286, "vacuum_rise_from_far_to_facing_side_eV": 0.0, "before_relaxing": {"symbols": ["Te", "Mo", "Te", "Te", "Mo", "Te", "Te", "W", "Te", "Te", "W", "Te"], "cell": [[7.1788, 0.0, 0.0], [-3.5894, 6.217023, 0.0], [0.0, 0.0, 17.58497]], "positions": [[0.0, 2.072341, 7.0], [0.0, 0.0, 8.792485], [0.0, 2.072341, 10.58497], [-1.7947, 5.180853, 7.0], [-1.7947, 3.108512, 8.792485], [-1.7947, 5.180853, 10.58497], [3.5894, 2.072341, 7.0], [3.5894, 0.0, 8.792485], [3.5894, 2.072341, 10.58497], [1.7947, 5.180853, 7.0], [1.7947, 3.108512, 8.792485], [1.7947, 5.180853, 10.58497]]}, "relaxed": {"symbols": ["Te", "Mo", "Te", "Te", "Mo", "Te", "Te", "W", "Te", "Te", "W", "Te"], "cell": [[7.086138, -5.8e-05, 0.0], [-3.543119, 6.136863, 0.0], [0.0, 0.0, 17.595592]], "positions": [[-0.000896, 2.045103, 7.0], [0.002971, 0.001715, 8.797796], [-0.000896, 2.045103, 10.595592], [-1.772456, 5.113535, 7.0], [-1.768588, 3.070147, 8.797796], [-1.772456, 5.113535, 10.595592], [3.544124, 2.046201, 7.002349], [-0.003405, 6.134897, 8.797796], [3.544124, 2.046201, 10.593243], [1.772564, 5.114632, 7.002349], [1.768154, 3.066465, 8.797796], [1.772564, 5.114632, 10.593243]]}}, "alignment": "type II, with electrons in WS₂ and holes in Mo₀.₅W₀.₅Te₂, 1.13 eV apart", "barriers_from_first_into_second_eV": {"electron": 0.151, "hole": -0.91}, "stack": {"principal_strains": [[-0.0164, -0.0164], [0.0172, 0.0172]], "spacing_A": 3.678, "rigid_binding_meV_per_A2": 17.53, "rise_of_second_sheet_by_the_dipole_eV": -0.052, "before_relaxing": {"symbols": ["S", "W", "S", "S", "W", "S", "S", "W", "S", "S", "W", "S", "S", "W", "S", "S", "W", "S", "S", "W", "S", "S", "W", "S", "S", "W", "S", "S", "W", "S", "S", "W", "S", "S", "W", "S", "S", "W", "S", "S", "W", "S", "S", "W", "S", "S", "W", "S", "Te", "Mo", "Te", "Te", "Mo", "Te", "Te", "W", "Te", "Te", "W", "Te", "Te", "Mo", "Te", "Te", "Mo", "Te", "Te", "W", "Te", "Te", "W", "Te", "Te", "Mo", "Te", "Te", "Mo", "Te", "Te", "W", "Te", "Te", "W", "Te"], "cell": [[12.485186, 0.0, 0.0], [-6.242591, 10.812586, 0.0], [0.0, 0.0, 24.213808]], "positions": [[-0.0, 1.802098, 7.0], [0.0, 0.0, 8.563108], [-0.0, 1.802098, 10.126216], [-1.560648, 4.505244, 7.0], [-1.560648, 2.703146, 8.563108], [-1.560648, 4.505244, 10.126216], [-3.121296, 7.208391, 7.0], [-3.121296, 5.406293, 8.563108], [-3.121296, 7.208391, 10.126216], [-4.681944, 9.911537, 7.0], [-4.681944, 8.109439, 8.563108], [-4.681944, 9.911537, 10.126216], [3.121296, 1.802098, 7.0], [3.121296, 0.0, 8.563108], [3.121296, 1.802098, 10.126216], [1.560649, 4.505244, 7.0], [1.560649, 2.703146, 8.563108], [1.560649, 4.505244, 10.126216], [1e-06, 7.208391, 7.0], [1e-06, 5.406293, 8.563108], [1e-06, 7.208391, 10.126216], [-1.560647, 9.911537, 7.0], [-1.560647, 8.109439, 8.563108], [-1.560647, 9.911537, 10.126216], [6.242593, 1.802098, 7.0], [6.242593, 0.0, 8.563108], [6.242593, 1.802098, 10.126216], [4.681945, 4.505244, 7.0], [4.681945, 2.703146, 8.563108], [4.681945, 4.505244, 10.126216], [3.121297, 7.208391, 7.0], [3.121297, 5.406293, 8.563108], [3.121297, 7.208391, 10.126216], [1.560649, 9.911537, 7.0], [1.560649, 8.109439, 8.563108], [1.560649, 9.911537, 10.126216], [9.363889, 1.802098, 7.0], [9.363889, 0.0, 8.563108], [9.363889, 1.802098, 10.126216], [7.803241, 4.505244, 7.0], [7.803241, 2.703146, 8.563108], [7.803241, 4.505244, 10.126216], [6.242594, 7.208391, 7.0], [6.242594, 5.406293, 8.563108], [6.242594, 7.208391, 10.126216], [4.681946, 9.911537, 7.0], [4.681946, 8.109439, 8.563108], [4.681946, 9.911537, 10.126216], [5.513194, 1.972098, 17.213808], [6.549104, 3.774196, 15.416012], [5.513194, 1.972098, 13.618216], [-0.729398, 9.180488, 17.213808], [6.549103, 0.17, 15.416012], [-0.729398, 9.180488, 13.618216], [2.389606, 3.774195, 17.211459], [-2.807354, 9.180488, 15.416012], [2.389606, 3.774195, 13.620565], [2.389606, 0.17, 17.211459], [3.435238, 1.972098, 15.416012], [2.389606, 0.17, 13.620565], [-0.729398, 5.576294, 17.213808], [0.306511, 7.378391, 15.416012], [-0.729398, 5.576294, 13.618216], [-0.729399, 1.972098, 17.213808], [0.30651, 3.774195, 15.416012], [-0.729399, 1.972098, 13.618216], [8.632199, 7.378391, 17.211459], [9.67783, 1.972098, 15.416012], [8.632199, 7.378391, 13.620565], [8.6322, 3.774196, 17.211459], [-2.807354, 5.576293, 15.416012], [8.6322, 3.774196, 13.620565], [5.513195, 9.180489, 17.213808], [12.791696, 0.17, 15.416012], [5.513195, 9.180489, 13.618216], [5.513195, 5.576293, 17.213808], [6.549104, 7.378391, 15.416012], [5.513195, 5.576293, 13.618216], [8.632198, 0.17, 17.211459], [3.435238, 5.576293, 15.416012], [8.632198, 0.17, 13.620565], [2.389607, 7.378391, 17.211459], [3.435239, 9.180488, 15.416012], [2.389607, 7.378391, 13.620565]]}, "relaxed": {"symbols": ["S", "W", "S", "S", "W", "S", "S", "W", "S", "S", "W", "S", "S", "W", "S", "S", "W", "S", "S", "W", "S", "S", "W", "S", "S", "W", "S", "S", "W", "S", "S", "W", "S", "S", "W", "S", "S", "W", "S", "S", "W", "S", "S", "W", "S", "S", "W", "S", "Te", "Mo", "Te", "Te", "Mo", "Te", "Te", "W", "Te", "Te", "W", "Te", "Te", "Mo", "Te", "Te", "Mo", "Te", "Te", "W", "Te", "Te", "W", "Te", "Te", "Mo", "Te", "Te", "Mo", "Te", "Te", "W", "Te", "Te", "W", "Te"], "cell": [[12.485186, 0.0, 0.0], [-6.242591, 10.812586, 0.0], [0.0, 0.0, 24.397007]], "positions": [[0.000646, 1.802069, 7.000001], [-0.000444, -0.000905, 8.582281], [0.004027, 1.802172, 10.161098], [-1.560779, 4.504786, 7.000957], [10.9252, 2.702408, 8.583334], [-1.561552, 4.502338, 10.166981], [-3.120643, 7.208345, 7.000066], [9.363644, 5.405334, 8.582304], [-3.11723, 7.208449, 10.161213], [-4.682109, 9.911081, 7.000968], [7.80387, 8.108694, 8.583351], [-4.682827, 9.908731, 10.166864], [3.121617, 1.802208, 7.002134], [3.119912, 0.000673, 8.583649], [3.122348, 1.80266, 10.171167], [1.560054, 4.505702, 7.000379], [1.561866, 2.703929, 8.582938], [1.556623, 4.507684, 10.164678], [0.000312, 7.208482, 7.002161], [-0.001414, 5.406943, 8.583734], [0.001028, 7.20903, 10.171146], [-1.561211, 9.911984, 7.000359], [-1.559391, 8.110281, 8.583004], [-1.564685, 9.914016, 10.164709], [6.243238, 1.802069, 7.0], [6.242145, -0.000903, 8.582284], [6.246619, 1.802173, 10.161098], [4.681814, 4.504787, 7.000957], [4.682609, 2.702407, 8.583335], [4.68104, 4.502338, 10.166981], [3.121949, 7.208346, 7.000066], [3.121052, 5.405334, 8.582306], [3.125361, 7.20845, 10.161215], [1.560485, 9.911081, 7.000967], [1.56128, 8.108692, 8.583353], [1.559766, 9.908731, 10.166867], [9.364211, 1.802208, 7.002134], [9.362505, 0.000674, 8.583647], [9.364942, 1.80266, 10.171167], [7.802646, 4.505702, 7.00038], [7.804458, 2.70393, 8.582938], [7.799216, 4.507684, 10.164676], [6.242905, 7.208482, 7.002162], [6.241182, 5.406943, 8.583733], [6.243621, 7.20903, 10.171144], [4.681382, 9.911984, 7.000358], [4.683204, 8.11028, 8.583002], [4.677907, 9.914015, 10.164711], [5.512645, 1.972082, 17.397002], [6.548215, 3.774661, 15.619145], [5.506781, 1.973464, 13.844186], [-0.730646, 9.180947, 17.396905], [6.548377, 0.169859, 15.618711], [-0.72794, 9.176851, 13.841533], [2.390481, 3.774447, 17.39354], [-2.805863, 9.180771, 15.619138], [2.393397, 3.770676, 13.844589], [2.390401, 0.169509, 17.39306], [3.436001, 1.971703, 15.622284], [2.393237, 0.172508, 13.843305], [-0.731029, 5.575873, 17.396299], [0.304628, 7.378236, 15.622495], [-0.728416, 5.579101, 13.84015], [-0.729946, 1.972088, 17.397007], [0.305622, 3.774658, 15.619145], [-0.73581, 1.97347, 13.844185], [-3.851373, 7.378229, 17.393626], [9.678596, 1.971704, 15.622285], [-3.857192, 7.379673, 13.847687], [8.633077, 3.774451, 17.393537], [-2.806289, 5.57554, 15.618533], [8.635993, 3.770679, 13.84459], [5.511944, 9.180944, 17.396903], [0.305786, 0.169862, 15.618711], [5.51465, 9.176846, 13.841538], [5.51156, 5.575877, 17.396296], [6.547216, 7.378236, 15.622496], [5.514174, 5.579108, 13.840153], [8.632993, 0.169505, 17.393058], [3.436305, 5.575543, 15.618533], [8.63583, 0.172505, 13.843308], [2.391225, 7.378228, 17.39363], [3.436732, 9.180766, 15.619138], [2.385409, 7.379673, 13.847683]]}}, "notes_on_the_results": {"warnings": ["One barrier is too near zero for this method to settle the type of alignment."]}, "run_times": ["r²SCAN+rVV10 relaxation of a free sheet in VASP, on 10×10 k-points (3 atoms): 177 s on 16 vCPUs (AMD EPYC).", "r²SCAN and HSE06 bands of a free sheet in VASP, on 18×18 k-points (3 atoms): 328 s on 16 vCPUs (AMD EPYC).", "r²SCAN bands of a free sheet with spin–orbit coupling in VASP, on 36×36 k-points (3 atoms): 400 s on 16 vCPUs (AMD EPYC).", "r²SCAN+rVV10 relaxation of a free sheet in VASP, on 5×5 k-points (12 atoms): 1,898 s on 16 vCPUs (Intel Xeon).", "r²SCAN and HSE06 bands of a free sheet in VASP, on 6×6 k-points (12 atoms): 557 s on 60 vCPUs (Intel Xeon).", "r²SCAN bands of a free sheet with spin–orbit coupling in VASP, on 6×6 k-points (12 atoms): 683 s on 60 vCPUs (Intel Xeon).", "r²SCAN+rVV10 search for the stack's spacing in VASP, on 2×2 k-points (84 atoms): 2,188 s on 60 vCPUs (AMD EPYC).", "r²SCAN+rVV10 relaxation of the stack in VASP, on 2×2 k-points (84 atoms): 2,140 s on 60 vCPUs (AMD EPYC).", "r²SCAN+rVV10 energy and dipole of the stack in VASP, on 2×2 k-points (84 atoms): 1,005 s on 60 vCPUs (AMD EPYC).", "r²SCAN+rVV10 energy and dipole of the stack's lower sheet in VASP, on 2×2 k-points (48 atoms): 446 s on 60 vCPUs (Intel Xeon).", "r²SCAN+rVV10 energy and dipole of the stack's upper sheet in VASP, on 2×2 k-points (36 atoms): 542 s on 60 vCPUs (AMD EPYC)."]}